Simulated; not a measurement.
{"title": "GeH₄(g) + Cl* → H* + GeH₃Cl(g), at a surface Si atom on Cl-covered Si(001)-2×1", "sort": "exchange with a surface group", "process": "epitaxy on Si from the vapour, or its doping, pretreatment or contamination", "equation": "GeH₄(g) + Cl* → H* + GeH₃Cl(g)", "surface": "Cl-covered Si(001)-2×1: rows of dimers, eight to a cell. Each dangling bond bears Cl. The site is a surface Si atom. In the equation, * marks a group on the surface.", "molecules": ["germane"], "series": [{"series": "exchange with a surface group, as the reaction changes (crystal: Si; face: (001)-2×1; cover of the other sites: Cl; at a surface Si atom)", "what_changes": "the reaction", "here": "GeH₄(g) + Cl* → H* + GeH₃Cl(g)"}, {"series": "exchange with a surface group, as the crystal changes (reaction: GeH₄(g) + Cl* → H* + GeH₃Cl(g); face: (001)-2×1; cover of the other sites: Cl)", "what_changes": "the crystal", "here": "Si, at a surface Si atom"}, {"series": "exchange with a surface group, as the crystal changes (reaction: GeH₄(g) + Cl* → H* + GeH₃Cl(g); face: (001)-2×1; cover of the other sites: Cl; strain: that of growth on Si; at a surface Si atom)", "what_changes": "the crystal", "here": "Si"}, {"series": "exchange with a surface group, as the face changes (reaction: GeH₄(g) + Cl* → H* + GeH₃Cl(g); crystal: Si; cover of the other sites: Cl)", "what_changes": "the face", "here": "(001)-2×1, at a surface Si atom"}, {"series": "exchange with a surface group, as the site's atoms change (reaction: GeH₄(g) + Cl* → H* + GeH₃Cl(g); crystal: Si; face: (001)-2×1; cover of the other sites: Cl)", "what_changes": "the site's atoms", "here": "at a surface Si atom"}, {"series": "exchange with a surface group, as the strain changes (reaction: GeH₄(g) + Cl* → H* + GeH₃Cl(g); crystal: Si; face: (001)-2×1; cover of the other sites: Cl; at a surface Si atom)", "what_changes": "the strain", "here": "none"}, {"series": "exchange with a surface group, as a guest atom changes (reaction: GeH₄(g) + Cl* → H* + GeH₃Cl(g); crystal: Si; face: (001)-2×1; cover of the other sites: Cl; at a surface Si atom)", "what_changes": "a guest atom", "here": "none"}], "method": {"slab": "The slab has 7 atomic layers, and was built at the bulk's r²SCAN+rVV10 lattice constants. Its lowest two layers are held, as is the underside's ending of H. The top's reconstruction and cover were chosen, and weren't tested against others. For this record DFT relaxed all but the 64 held atoms of the slab's 160 (Si₁₁₂H₃₂Cl₁₆), in a periodic cell of 15.37 by 15.37 Å at 90° (2.36 nm²) that is 27.5 Å high.", "dft": "Plane-wave PAW DFT in our DFT code, with a cutoff of 510 eV (around which the plane waves fade out), the single k-point (0.25, 0.25), Gaussian smearing of 0.02 eV and a dipole correction. Each gas is one molecule in a box, at the same cutoff. Structures were converged on r²SCAN+rVV10's own forces, to 0.03 eV/Å unless a doubt says otherwise, by our optimiser, in which a learned potential only chooses the next point. Each energy is then a single point with a search for lower electronic states, magnetic ones included. The values in HSE06-D3(BJ), rev-vdW-DF2, RPBE and ωB97M-V are such single points on r²SCAN+rVV10's structures, and not those methods' own minima or saddles. RPBE has no dispersion term, so can put a state that dispersion binds, as it does a large adsorbed molecule, far too high.", "search": "Paths were searched with the potential PET-MAD (PET-MAD-S 1.6, learned from r²SCAN without spin), with D3(BJ) added. From 1 choice of reacting atoms it relaxed 112 poses with the bonds half made, tried to climb from 17 of them to saddles, and drove the bonds from 10 other starts, and found 17 paths, repeats included. 3 of the lowest paths were then tried in DFT. The record gives one that runs downhill from the gas if there is one, and otherwise the lowest, preferring those without side reactions. Each saddle has a negative curvature in DFT, and was followed down on both sides. A lower path, or another reaction altogether, may exist. Any barrier between the gas and the path's start wasn't searched for in DFT.", "clusters": "A value “on a cluster” is the slab's in ωB97M-V, plus the named method's less ωB97M-V's on H13ClGeSi4, which is cut from each structure around the reacting atoms, with H on its 9 cut bonds. A gas is its own cluster. Those runs are our DFT code's, all-electron and scalar-relativistic, with the functionals in x2c-TZVPPall with added diffuse functions, and with no counterpoise correction. CCSD(T) is on restricted Hartree–Fock orbitals, with a frozen core and frozen natural orbitals, in x2c-TZVPPall, and MP2 adds the step to x2c-QZVPPall with diffuse functions, without extrapolating. Whatever the cluster leaves out, such as most of a molecule's binding by dispersion, stays the hybrid's. As a test of the cut, the change from r²SCAN+rVV10 to ωB97M-V in the barrier differs by 0.11 eV between cluster and slab, or 7% of that value.", "zero_point_terms": "They are harmonic, from the vibrations of 10 atoms at and around the reacting bonds, with all the others held. Each is for r²SCAN+rVV10's own states, and needn't suit a method whose value is between others.", "warnings": "The optimiser's points go through the program's interface for dynamics, which can warn of a trajectory's energy whenever the search jumps to an unrelated structure. A real change of electronic state at a given structure shows against its single point, and is then listed as a doubt."}, "known_errors": ["This sort of step hasn't been checked against measurements. Where 17 of our saddles' energies from the gas were set against experiments, mostly for small molecules on silicon and metals, r²SCAN+rVV10 was off by 0.38 eV on average (70% of their mean size), and too low in 16. On the same structures the error was 0.30 eV (55%) in rev-vdW-DF2, 0.28 eV (51%) in RPBE.", "In 94 random steps of this kind, a second search with two to four times the tries found a path more than 0.1 eV lower, or one with no barrier, in 6, where barriers averaged 1.0 eV. Six slower ones hadn't ended, and neither search can find a mechanism that wasn't among its routes.", "On our structures, mostly of non-metals, VASP's single points repeated 133 of r²SCAN+rVV10's barriers to 0.008 eV on average (1% of their mean size), and 159 reaction energies to 0.012 eV (1%). A finer k-mesh moved such values by under 0.01 eV on average (under 1%), and by 0.17 eV at most.", "Energies are electronic ones, extrapolated to no smearing, with no zero-point, thermal or entropy terms and no spin–orbit coupling. They hold for this slab and coverage, and the slab's size wasn't varied for this case."], "reacting_bonds": {"site_and_mechanism": "the two bonds swap partners", "bonds_to_form": ["H162–Si11", "Ge161–Cl159"], "bonds_to_break": ["H162–Ge161", "Si11–Cl159"]}, "outcome": "One saddle was found on the path.", "values": [{"quantity": "barrier", "definition": "The energy of the saddle less that of the path's start.", "eV": {"r²SCAN+rVV10": 1.62, "CCSD(T) on a cluster": 1.76, "HSE06-D3(BJ)": 1.57, "rev-vdW-DF2": 1.5, "RPBE": 2.07, "ωB97M-V": 1.66}, "agreement": "The slab's 4 methods with dispersion span 0.16 eV, or 10% of r²SCAN+rVV10's value.", "zero_point_term_to_add_eV": {"r²SCAN+rVV10": 0.0}}, {"quantity": "saddle's energy from the gas", "definition": "The energy of the saddle less that of the reactants apart. It's negative where the saddle lies below the gas's level.", "eV": {"r²SCAN+rVV10": 1.51, "CCSD(T) on a cluster": 1.63, "HSE06-D3(BJ)": 1.41, "rev-vdW-DF2": 1.39, "RPBE": 2.19, "ωB97M-V": 1.52}, "agreement": "The slab's 4 methods with dispersion agree on the sign, and span 0.13 eV, or 9% of r²SCAN+rVV10's value. RPBE, without dispersion, has the same sign as r²SCAN+rVV10.", "zero_point_term_to_add_eV": {"r²SCAN+rVV10": 0.02}}, {"quantity": "reverse barrier", "definition": "The energy of the saddle less that of the path's end.", "eV": {"r²SCAN+rVV10": 1.25, "CCSD(T) on a cluster": 1.51, "HSE06-D3(BJ)": 1.23, "rev-vdW-DF2": 1.12, "RPBE": 1.16, "ωB97M-V": 1.44}, "agreement": "The slab's 4 methods with dispersion span 0.32 eV, or 26% of r²SCAN+rVV10's value.", "zero_point_term_to_add_eV": {"r²SCAN+rVV10": -0.05}}, {"quantity": "largest rise", "definition": "Each method's own largest rise from one state to a later one, between the reactants and the products, among the states that it calculated. In r²SCAN+rVV10 it's from the path's start to the saddle.", "eV": {"r²SCAN+rVV10": 1.62, "CCSD(T) on a cluster": 1.76, "HSE06-D3(BJ)": 1.57, "rev-vdW-DF2": 1.5, "RPBE": 2.19, "ωB97M-V": 1.66}, "agreement": "The slab's 4 methods with dispersion span 0.16 eV, or 10% of r²SCAN+rVV10's value.", "zero_point_term_to_add_eV": {"r²SCAN+rVV10": 0.0}}, {"quantity": "adsorption energy", "definition": "The energy of the path's start less that of the reactants apart. It's negative where the gas binds, before it reacts. Only places near the reacting sites were searched.", "eV": {"r²SCAN+rVV10": -0.11, "CCSD(T) on a cluster": -0.14, "HSE06-D3(BJ)": -0.17, "rev-vdW-DF2": -0.11, "RPBE": 0.12, "ωB97M-V": -0.14}, "agreement": "The slab's 4 methods with dispersion agree on the sign, and span 0.06 eV, or 55% of r²SCAN+rVV10's value. RPBE, without dispersion, has the opposite sign to r²SCAN+rVV10.", "zero_point_term_to_add_eV": {"r²SCAN+rVV10": 0.02}}, {"quantity": "reaction energy", "definition": "The energy of the products apart less that of the reactants apart. It's negative where the step releases energy. The surface after was relaxed from this path's end, and may not be in its lowest form.", "eV": {"r²SCAN+rVV10": 0.25, "CCSD(T) on a cluster": 0.24, "HSE06-D3(BJ)": 0.28, "rev-vdW-DF2": 0.24, "RPBE": 0.03, "ωB97M-V": 0.24}, "agreement": "The slab's 4 methods with dispersion agree on the sign, and span 0.04 eV, or 16% of r²SCAN+rVV10's value.", "zero_point_term_to_add_eV": {"r²SCAN+rVV10": 0.03}}, {"quantity": "reaction energy before anything leaves", "definition": "The energy of the path's end less that of the reactants apart.", "eV": {"r²SCAN+rVV10": 0.26, "CCSD(T) on a cluster": 0.11, "HSE06-D3(BJ)": 0.18, "rev-vdW-DF2": 0.27, "RPBE": 1.03, "ωB97M-V": 0.08}, "agreement": "The slab's 4 methods with dispersion agree on the sign, and span 0.19 eV, or 73% of r²SCAN+rVV10's value. RPBE, without dispersion, has the same sign as r²SCAN+rVV10.", "zero_point_term_to_add_eV": {"r²SCAN+rVV10": 0.06}}, {"quantity": "desorption energy of what leaves", "definition": "The energy of the products apart less that of the path's end. It includes the surface's relaxation afterwards, and no barrier to it was searched for.", "eV": {"r²SCAN+rVV10": -0.01, "CCSD(T) on a cluster": 0.13, "HSE06-D3(BJ)": 0.1, "rev-vdW-DF2": -0.03, "RPBE": -1.0, "ωB97M-V": 0.16}, "agreement": "The slab's 4 methods with dispersion lie on both sides of zero, and span 0.19 eV.", "zero_point_term_to_add_eV": {"r²SCAN+rVV10": -0.04}}], "rate_constants": {"about": "log₁₀ of rates in s⁻¹ over one saddle at one site, by harmonic transition-state theory. Each takes its method's energies, and r²SCAN+rVV10's quantum vibrations of the atoms that the zero-point terms cover, with those under 50 cm⁻¹ raised to that. The spread is that of the methods with dispersion. It isn't the whole error, since tunnelling, other paths, anharmonic motion and the other atoms' entropy are left out. None is given where a barrier is too low for the theory, or from a molecule that the method binds by under 3kT. They haven't been checked against measurements, and aren't rates of growth or etching.", "tables": [{"of": "From the gas over the saddle. It's for a free site and an ideal gas at 1 Torr, and holds while adsorbed molecules mostly desorb again. None is given where they would mostly fill the site.", "rates": [{"celsius": 400, "log10_per_second": {"r²SCAN+rVV10": -8.8, "CCSD(T) on a cluster": -9.6, "HSE06-D3(BJ)": -8.0, "rev-vdW-DF2": -7.9, "RPBE": -13.9, "ωB97M-V": -8.9}, "spread_in_decades": 1.7}, {"celsius": 600, "log10_per_second": {"r²SCAN+rVV10": -6.0, "CCSD(T) on a cluster": -6.7, "HSE06-D3(BJ)": -5.4, "rev-vdW-DF2": -5.3, "RPBE": -9.9, "ωB97M-V": -6.1}, "spread_in_decades": 1.4}, {"celsius": 800, "log10_per_second": {"r²SCAN+rVV10": -4.2, "CCSD(T) on a cluster": -4.8, "HSE06-D3(BJ)": -3.7, "rev-vdW-DF2": -3.6, "RPBE": -7.4, "ωB97M-V": -4.3}, "spread_in_decades": 1.2}, {"celsius": 1000, "log10_per_second": {"r²SCAN+rVV10": -3.0, "CCSD(T) on a cluster": -3.4, "HSE06-D3(BJ)": -2.6, "rev-vdW-DF2": -2.5, "RPBE": -5.7, "ωB97M-V": -3.0}, "spread_in_decades": 0.9}]}]}, "states": {"about": "All of these are r²SCAN+rVV10's, unless a key names another method. An atom's number is its place in the cell, and a bonded neighbour is any atom within about 1.3 times the sum of the covalent radii, which at a saddle can be a mere contact. Energies count from the surface before the step, with any arriving gas far away. An imaginary wavenumber is from DFT's curvature along a direction that the optimiser's model gave, so its size is a lower limit. Stiff vibrations are the harmonic ones above 1300 cm⁻¹, of the atoms around the reacting bonds alone. Bader's charges are left out where their basins were doubtful, and on a slab with covalent bonds between like atoms, where their signs can mislead. Löwdin's are on another scale, and are too positive by the electrons that their orbitals miss, as their mean shows. A slab's gap and edges are those of the whole thin slab at its k-points, surface states and underside included, so they aren't the material's own. Those points omit Γ, so they can overstate even the slab's gap, and serve only to compare states. Where a molecule has no bound empty level, its LUMO is a state of its box. The dipole is the whole cell's, and is positive where its positive end is on top.", "in_order": [{"state": "the surface before the step", "is": "a minimum", "lengths_Å": {"Si11–Cl159": 2.06}, "bonded_neighbours_Å": {"Si11": "Cl159 2.06, Si23 2.36, Si27 2.36, Si12 2.42", "Cl159": "Si11 2.06"}, "loewdin_charges_e": {"Si11": 0.37, "Cl159": -0.2, "mean of all atoms": 0.04}, "gap_eV": {"r²SCAN+rVV10": 1.84, "HSE06-D3(BJ)": 2.3}, "band_edges_from_the_vacuum_eV": {"r²SCAN+rVV10": {"highest_filled": -6.37, "lowest_empty": -4.54}, "HSE06-D3(BJ)": {"highest_filled": -6.71, "lowest_empty": -4.41}}, "dipole_e_Å": -1.19}, {"state": "the arriving gas", "is": "a molecule of GeH₄", "lengths_Å": {"H162–Ge161": 1.52}, "stiff_vibrations_per_cm": [2165, 2175, 2176, 2176], "bonded_neighbours_Å": {"Ge161": "H162 1.52, H165 1.52, H164 1.52, H163 1.52", "H162": "Ge161 1.52"}, "loewdin_charges_e": {"Ge161": 0.39, "H162": -0.04, "mean of all atoms": 0.04}, "homo_lumo_gap_eV": {"r²SCAN+rVV10": 8.5, "HSE06-D3(BJ)": 8.66}}, {"state": "the path's start", "is": "a minimum", "energy_eV": -0.11, "lengths_Å": {"H162–Si11": 4.19, "Ge161–Cl159": 4.0, "H162–Ge161": 1.51, "Si11–Cl159": 2.06}, "stiff_vibrations_per_cm": [2157, 2167, 2168, 2209], "bonded_neighbours_Å": {"Si11": "Cl159 2.06, Si23 2.36, Si27 2.36, Si12 2.42", "Cl159": "Si11 2.06", "Ge161": "H162 1.51, H165 1.52, H164 1.52, H163 1.52", "H162": "Ge161 1.51"}, "loewdin_charges_e": {"Si11": 0.37, "Cl159": -0.19, "Ge161": 0.37, "H162": -0.06, "mean of all atoms": 0.04}, "gap_eV": {"r²SCAN+rVV10": 1.83, "HSE06-D3(BJ)": 2.3}, "dipole_e_Å": -1.21}, {"state": "the saddle", "is": "a saddle", "energy_eV": 1.51, "lengths_Å": {"H162–Si11": 1.58, "Ge161–Cl159": 2.6, "H162–Ge161": 1.85, "Si11–Cl159": 2.46}, "angles_deg": {"Ge161–H162–Si11": 139, "Cl159–Si11–H162": 75, "H162–Ge161–Cl159": 68, "Si11–Cl159–Ge161": 79}, "imaginary_wavenumber_per_cm": 296, "stiff_vibrations_per_cm": [1703, 2124, 2173, 2220], "bonded_neighbours_Å": {"Si11": "H162 1.58, Si27 2.34, Si23 2.35, Si12 2.44, Cl159 2.46", "Cl159": "Si11 2.46, Ge161 2.60", "Ge161": "H165 1.51, H164 1.52, H163 1.53, H162 1.85, Cl159 2.60", "H162": "Si11 1.58, Ge161 1.85"}, "loewdin_charges_e": {"Si11": 0.32, "Cl159": -0.34, "Ge161": 0.62, "H162": -0.11, "mean of all atoms": 0.04}, "gap_eV": {"r²SCAN+rVV10": 1.76, "HSE06-D3(BJ)": 2.24}, "dipole_e_Å": -0.76}, {"state": "the path's end", "is": "a minimum", "energy_eV": 0.26, "lengths_Å": {"H162–Si11": 1.48, "Ge161–Cl159": 2.18, "H162–Ge161": 2.92, "Si11–Cl159": 3.39}, "stiff_vibrations_per_cm": [2174, 2198, 2200, 2209], "bonded_neighbours_Å": {"Si11": "H162 1.48, Si23 2.35, Si27 2.35, Si12 2.39", "Cl159": "Ge161 2.18", "Ge161": "H165 1.52, H164 1.52, H163 1.52, Cl159 2.18", "H162": "Si11 1.48"}, "loewdin_charges_e": {"Si11": 0.17, "Cl159": -0.27, "Ge161": 0.61, "H162": -0.05, "mean of all atoms": 0.04}, "gap_eV": {"r²SCAN+rVV10": 1.85, "HSE06-D3(BJ)": 2.31}, "dipole_e_Å": -0.75}, {"state": "the surface after the step", "is": "a minimum", "lengths_Å": {"H162–Si11": 1.49}, "stiff_vibrations_per_cm": [2190], "bonded_neighbours_Å": {"Si11": "H162 1.49, Si27 2.36, Si23 2.36, Si12 2.41", "H162": "Si11 1.49"}, "loewdin_charges_e": {"Si11": 0.16, "H162": -0.01, "mean of all atoms": 0.04}, "gap_eV": {"r²SCAN+rVV10": 1.84, "HSE06-D3(BJ)": 2.31}, "band_edges_from_the_vacuum_eV": {"r²SCAN+rVV10": {"highest_filled": -6.34, "lowest_empty": -4.5}, "HSE06-D3(BJ)": {"highest_filled": -6.67, "lowest_empty": -4.36}}, "dipole_e_Å": -1.14}, {"state": "the leaving gas", "is": "a molecule of GeH₃Cl", "lengths_Å": {"Ge161–Cl159": 2.15}, "stiff_vibrations_per_cm": [2168, 2184, 2184], "bonded_neighbours_Å": {"Cl159": "Ge161 2.15", "Ge161": "H164 1.52, H165 1.52, H163 1.52, Cl159 2.15"}, "loewdin_charges_e": {"Cl159": -0.29, "Ge161": 0.65, "mean of all atoms": 0.05}, "homo_lumo_gap_eV": {"r²SCAN+rVV10": 6.65, "HSE06-D3(BJ)": 7.32}}]}, "structures": {"about": "Positions in Å of the reacting groups and the atoms that hold them, with the vacuum along +z. The slab is periodic in its plane, so two bonded atoms may be printed a cell apart. The minima and saddles are r²SCAN+rVV10's.", "the path's start": "Si11 8.40 7.68 14.98; Si12 10.82 7.68 14.98; Si23 7.78 5.77 13.76; Si27 7.78 9.61 13.77; Cl159 7.68 7.66 16.91; Ge161 9.52 9.48 19.96; H162 9.64 9.66 18.46; H163 10.64 10.24 20.65; H164 8.18 10.02 20.43; H165 9.62 8.01 20.31", "the saddle": "Si11 8.36 7.70 14.97; Si12 10.80 7.68 14.93; Si23 7.81 5.77 13.75; Si27 7.80 9.61 13.73; Cl159 6.08 7.65 15.89; Ge161 7.48 8.01 18.05; H162 8.54 7.88 16.54; H163 8.71 8.81 18.49; H164 6.22 8.75 18.47; H165 7.54 6.54 18.38", "the path's end": "Si11 8.47 7.66 14.99; Si12 10.86 7.68 14.95; Si23 7.80 5.77 13.76; Si27 7.80 9.60 13.84; Cl159 5.84 9.28 16.39; Ge161 6.27 8.62 18.42; H162 8.11 7.55 16.43; H163 7.66 9.16 18.72; H164 5.18 9.25 19.27; H165 6.21 7.11 18.38"}, "run_times": ["relaxations with the learned potential PET-MAD and D3(BJ) (160 atoms): 26 s on 8 vCPUs (AMD EPYC).", "search for the step's paths with the learned potential PET-MAD and D3(BJ) (165 atoms): 3,027 s on 16 vCPUs (AMD EPYC).", "r²SCAN+rVV10 relaxation in our DFT code, with the learned potential PET-MAD choosing the steps, 3 runs (160 to 165 atoms): 49 to 94 s each on 16 vCPUs (AMD EPYC).", "r²SCAN+rVV10 single point in our DFT code, with a search for lower electronic states, 6 runs (160 to 165 atoms): 121 to 238 s each on 16 vCPUs (AMD EPYC).", "r²SCAN+rVV10 relaxation of a molecule in our DFT code, with the learned potential PET-MAD choosing the steps, 2 runs (5 atoms): 18 to 28 s each on 8 vCPUs (AMD EPYC).", "r²SCAN+rVV10 single point of a molecule in our DFT code, with a search for lower electronic states, 2 runs (5 atoms): 19 to 33 s each on 8 vCPUs (AMD EPYC).", "r²SCAN+rVV10 search for saddles and their ends in our DFT code, with the learned potential PET-MAD choosing the steps (165 atoms): 1,011 s on 16 vCPUs (AMD EPYC).", "rev-vdW-DF2 single point of a molecule in our DFT code, with a search for lower electronic states, 2 runs (5 atoms): 11 to 21 s each on 8 vCPUs (AMD EPYC).", "RPBE single point of a molecule in our DFT code, with a search for lower electronic states, 2 runs (5 atoms): 6 to 12 s each on 8 vCPUs (AMD EPYC).", "HSE06-D3(BJ) single point of a molecule in our DFT code, with a search for lower electronic states, 2 runs (5 atoms): 16 to 25 s each on 8 vCPUs (AMD EPYC).", "ωB97M-V single point of a molecule in our DFT code, with a search for lower electronic states, 2 runs (5 atoms): 36 to 59 s each on 8 vCPUs (AMD EPYC).", "rev-vdW-DF2 single point in our DFT code, with a search for lower electronic states (160 atoms): 108 s on 16 vCPUs (AMD EPYC).", "RPBE single point in our DFT code, with a search for lower electronic states (160 atoms): 100 s on 16 vCPUs (AMD EPYC).", "HSE06-D3(BJ) single point in our DFT code, with a search for lower electronic states (160 atoms): 22 s on one H200.", "ωB97M-V single point in our DFT code, with a search for lower electronic states (160 atoms): 75 s on one H200.", "rev-vdW-DF2 single points on 4 structures in our DFT code, with a search for lower electronic states (165 atoms): 401 s on 16 vCPUs (AMD EPYC).", "RPBE single points on 4 structures in our DFT code, with a search for lower electronic states (165 atoms): 423 s on 16 vCPUs (AMD EPYC).", "HSE06-D3(BJ) single points on 4 structures in our DFT code, with a search for lower electronic states (165 atoms): 96 s on one H200.", "ωB97M-V single points on 4 structures in our DFT code, with a search for lower electronic states (165 atoms): 286 s on one H200.", "r²SCAN+rVV10 force constants by finite differences in our DFT code, 5 runs (160 to 165 atoms): 452 to 1,436 s each on 16 vCPUs (AMD EPYC).", "r²SCAN+rVV10 force constants by finite differences in our DFT code, 2 runs (5 atoms): 53 to 95 s each on 8 vCPUs (AMD EPYC).", "single points of a molecule or a capped cluster in HSE06-D3(BJ), ωB97M-V, r²SCAN+rVV10, in a triple-zeta basis, in our DFT code, 7 runs (5 to 19 atoms): 4 to 21 s each on 8 vCPUs (AMD EPYC, Intel Xeon).", "CCSD(T) of a molecule or a capped cluster in a triple-zeta basis, with MP2 in a quadruple-zeta one, in our DFT code, 4 runs (5 to 14 atoms): 5 to 62 s each on 8 vCPUs (AMD EPYC, Intel Xeon).", "CCSD(T) of a molecule or a capped cluster in a triple-zeta basis, with MP2 in a quadruple-zeta one, in our DFT code, 3 runs (19 atoms): 43 to 74 s each on 16 vCPUs (AMD EPYC)."]}